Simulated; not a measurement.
{"material": "amorphous Si₄₃La₂₄Nb₁₉Al₁₄ oxide", "nominal_atomic_percent": {"Al": 4.82, "La": 8.26, "Nb": 6.54, "O": 65.58, "Si": 14.8}, "how_its_cells_were_made": "The learned potential PET-MAD-S 1.6 cooled 6 melts of about 102 atoms (starting temperature 3700 to 4100 K) at 82 to 89 K/ps, with its pressure corrected to DFT's, to 45% of their starting temperature, and then to 300 K in a few ps. VASP, in r²SCAN+rVV10 without spin, then relaxed each glass's atoms and volume at 0 K. Springs kept the hot anions from pairing. So fast a quench leaves more disorder than a real glass has, and the composition may really crystallise or unmix.", "cell": "Number 1 of 6. One cell's values scatter about the glass's.", "atoms_in_the_cell": {"Al": 5, "La": 8, "Nb": 7, "O": 67, "Si": 15}, "structure": {"method": "A learned potential's quench, last relaxed in r²SCAN+rVV10 by our DFT code.", "cubic_cell_side_angstrom": 11.205, "positions_angstrom": {"Al": [[8.89, 7.43, 9.28], [1.64, 2.95, 7.31], [6.85, 1.68, 0.86], [7.43, 4.97, 5.01], [6.28, 3.72, 10.27]], "La": [[1.91, 4.65, 1.05], [9.83, 9.48, 5.17], [4.91, 2.9, 6.28], [6.37, 10.5, 7.12], [9.51, 6.33, 2.07], [1.13, 0.93, 0.47], [6.84, 9.13, 1.84], [2.92, 8.6, 6.21]], "Nb": [[1.81, 2.3, 4.16], [8.83, 10.6, 10.48], [10.47, 4.53, 5.23], [7.9, 1.64, 4.32], [10.14, 1.57, 6.53], [1.13, 8.23, 2.55], [5.92, 5.2, 1.76]], "O": [[0.74, 6.46, 1.96], [6.3, 1.57, 7.73], [3.54, 6.39, 6.17], [7.78, 6.71, 4.89], [7.09, 3.13, 5.04], [0.7, 5.63, 10.16], [10.53, 8.09, 3.34], [2.19, 2.81, 10.57], [4.77, 3.01, 9.85], [11.15, 3.27, 6.58], [0.68, 4.05, 4.14], [0.65, 1.12, 4.89], [9.37, 10.85, 3.29], [7.41, 11.12, 0.4], [9.6, 2.51, 4.85], [7.56, 1.67, 2.52], [9.0, 2.16, 7.87], [2.7, 8.18, 1.3], [4.73, 9.88, 0.64], [4.29, 10.4, 5.52], [6.61, 3.61, 0.9], [2.14, 8.44, 4.0], [7.01, 9.07, 4.1], [10.43, 4.43, 0.62], [9.13, 4.87, 3.95], [1.84, 10.42, 8.09], [3.18, 2.26, 7.99], [5.79, 5.41, 10.56], [6.32, 4.92, 3.49], [0.55, 8.56, 6.25], [2.78, 0.08, 1.64], [8.6, 0.46, 5.77], [9.14, 9.21, 1.13], [11.04, 6.08, 6.18], [0.4, 10.0, 1.9], [7.32, 2.17, 10.34], [5.14, 1.32, 1.0], [2.53, 3.14, 5.73], [7.02, 6.78, 1.61], [6.11, 0.82, 4.98], [5.03, 10.74, 2.93], [5.64, 7.82, 6.1], [9.49, 6.57, 10.73], [2.68, 9.37, 10.23], [8.03, 0.24, 8.97], [4.72, 7.71, 10.73], [7.85, 6.31, 8.46], [10.85, 10.85, 9.69], [9.96, 0.36, 0.75], [8.67, 4.65, 6.52], [3.28, 0.62, 9.93], [10.58, 10.87, 7.04], [4.39, 9.91, 8.24], [9.72, 4.55, 9.06], [8.27, 8.96, 9.85], [1.65, 2.54, 2.27], [0.59, 1.52, 7.97], [5.92, 5.11, 6.22], [4.09, 5.3, 1.7], [5.04, 6.59, 8.3], [3.69, 1.47, 4.2], [3.16, 5.82, 9.94], [7.22, 3.77, 8.63], [1.56, 7.07, 8.09], [10.22, 7.68, 8.21], [7.96, 8.87, 6.47], [1.79, 4.46, 8.09]], "Si": [[4.34, 0.05, 1.5], [0.38, 11.12, 8.28], [3.16, 10.42, 9.09], [10.0, 10.38, 1.9], [7.09, 8.05, 5.35], [7.57, 1.91, 8.71], [1.83, 5.73, 8.98], [4.71, 0.21, 4.37], [3.39, 2.27, 9.61], [4.71, 6.35, 9.85], [0.18, 7.32, 7.2], [10.33, 5.2, 10.43], [8.38, 4.85, 8.11], [5.04, 6.38, 6.68], [3.64, 8.74, 0.16]]}}, "density": {"method": "The volume that VASP's r²SCAN+rVV10 gave after the learned potential's quench.", "known_error": "It was 4% from the measured density (root mean square) in 45 oxide glasses and dense films.", "g_per_cm3": 4.0}, "thermal_conductivity": {"method": "Calculated by the harmonic theory of Allen and Feldman, in r²SCAN+rVV10 without spin, by our plane-wave PAW DFT code. That relaxed the cell's atoms again at its volume, to 0.003 eV/Å, and found its force constants by perturbation theory, at 500 eV and Γ. They were interpolated to 4×4×4 wavevectors, with the long-ranged forces of the Born charges. A mode's diffusivity sums its couplings to the others by the heat flux, and we gave that sum's delta function a Gaussian's standard deviation of 1.2 meV, which is four spacings of the lower half of the modes. The modes have Bose–Einstein statistics, and the structure is frozen at every temperature. Anharmonicity, the long free paths of sound waves, any electrons' heat and a film's interfaces are left out.", "known_error": "It usually reads low, and it failed its check on films. For about 55 bulk oxide glasses at room temperature, it gave a median 0.8 of the measured value, and 0.65 to 1.1 for eight in ten. About a quarter of those were measured as diffusivities, which we multiplied by our own heat capacities. For 19 oxide and nitride films the median was 0.8 too, but that range was 0.5 to 1.6, and it predicted the changes between one laboratory's films no better than assuming none. In–Zn and In–Ga–Zn oxides read 0.45 to 0.75, and no oxide of Hf or Zr could be checked. Other temperatures are nearly unchecked, and the cold values can be much lower still, as Si₃N₄'s was at 100 K.", "cautions": ["Some of these results are doubtful; see the notes after them."], "at_300_k_w_per_m_k": 0.711, "along_x_y_and_z_at_300_k_w_per_m_k": [0.746, 0.677, 0.71], "by_temperature_w_per_m_k": {"100 K": 0.371, "150 K": 0.501, "200 K": 0.594, "250 K": 0.661, "300 K": 0.711, "400 K": 0.778, "500 K": 0.819, "600 K": 0.845}, "notes_on_the_results": {"cautions": ["In this cell, some interpolated modes away from Γ are imaginary, and are left out."]}}, "dielectric_response": {"method": "Perturbation theory in r²SCAN+rVV10 by our DFT code, on a shifted 2×2×2 mesh, with the ions' part from the harmonic modes at Γ. One soft mode can dominate that part in a cell.", "known_error": "These weren't themselves checked against measurements. In 356 oxide cells both constants were a median 2% above those of a method in VASP, whose static constant erred by about 25% against measured oxides. That one was 1.6 to 1.8 times too high for five of nine films with much La or Zr, and only 0.4 to 0.6 of the four highest measured constants, those of Nb₂O₅, SrTa₂O₆, LaLuO₃ and a bismuth borate.", "electronic_dielectric_constant": 3.24, "static_dielectric_constant": 11.4, "mean_born_charges_e": {"Al": 3.19, "La": 4.18, "Nb": 4.98, "O": -2.02, "Si": 3.4}}, "run_times": ["r²SCAN+rVV10 relaxation, perturbation theory with a field and Allen–Feldman sums in our DFT code (102 atoms): 502 s on 16 vCPUs (AMD EPYC)."]}